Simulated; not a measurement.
{"formula": "MgMnGe2O6", "space_group": "C2/c", "property": "phonon spectrum", "method": {"name": "harmonic phonons by finite displacements in r²SCAN+U", "program": "The DFT code for the forces and phonopy 4.13 for the interpolation, with our own scripts for the force constants and sums", "known_error": "In our tests of r²SCAN on magnetic insulators, mostly with a U, the highest optical frequency at Γ, without any longitudinal shift, was typically 1% from the measured one and at worst 35% (17 crystals), and the entropy, which lacks the spins' part, up to 22% too low (4)."}, "notes": ["The force constants are from frozen waves at 8 distinct wavevectors, on a superlattice that is at least 10 Å across.", "Its magnetic state has less symmetry than its space group, as has any distortion that comes with it, which can split modes, and where it makes two kinds of one named point, the softer is listed.", "The LO–TO splitting is from Born charges and ε∞ found by perturbation theory with PBEsol+U, on the crystal as relaxed in PBEsol+U, with a U of 3.9 eV on Mn, so the longitudinal modes and the highest frequency are less sure than the rest.", "The optical frequencies at Γ are without the shift of the longitudinal modes.", "The sums over the modes are given whether or not the crystal survives to each temperature, and leave out anharmonicity, thermal expansion and the spins' part.", "An instability between the calculated wavevectors could be missed, as could a weak one to a uniform strain.", "The Debye temperature is that of a Debye spectrum with the same mean frequency, and can lie far from the usual one, which rests on the sound waves.", "The dispersion's lines are in the reciprocal axes of the conventional cell, and run from Γ up to the wave that doubles the primitive cell. A point with * is interpolated, which is least sure for the lowest branches, and can make a real mode imaginary. At ζ = 0 the longitudinal modes have their shift for that direction. The moments make some equivalent directions unlike. Each line is only one of those, and its indices don't say which.", "Wavevectors q are in the reciprocal axes of the conventional cell.", "The remaining notes are on the crystal's structure and ground state.", "In our tests on oxides of divalent Mn or Ni, the gap in r²SCAN with a U was mostly too narrow, by up to 1.8 eV.", "r²SCAN+U can choose the wrong magnetic order, or give one to a crystal that really has none."], "values": {"has_imaginary_modes": false, "highest_frequency_cm-1": 885, "optical_frequencies_at_gamma_cm-1": [99, 104, 135, 148, 154, 163, 173, 174, 182, 183, 188, 207, 225, 232, 246, 249, 257, 268, 271, 272, 279, 305, 311, 315, 322, 322, 337, 342, 361, 367, 372, 390, 391, 405, 411, 413, 417, 425, 442, 461, 466, 527, 550, 561, 567, 704, 704, 725, 727, 746, 790, 793, 793, 822, 827, 828, 837], "highest_longitudinal_frequency_at_gamma_cm-1": 867, "frequencies_at_zone_boundary_cm-1": {"q = (1/2, 1/2, 0)": [68, 78, 86, 92, 129, 142, 143, 152, 161, 164, 168, 180, 190, 204, 206, 218, 222, 236, 237, 250, 277, 280, 284, 288, 304, 314, 319, 321, 324, 330, 351, 354, 364, 383, 392, 397, 398, 410, 422, 423, 444, 456, 462, 470, 533, 555, 558, 578, 703, 705, 731, 736, 775, 789, 797, 804, 817, 821, 832, 874], "q = (1, 0, 0)": [89, 100, 106, 108, 119, 127, 148, 153, 154, 156, 167, 181, 200, 203, 210, 213, 217, 225, 236, 249, 272, 277, 283, 294, 296, 312, 320, 327, 332, 342, 349, 363, 366, 374, 380, 391, 395, 413, 430, 430, 434, 445, 459, 477, 531, 550, 559, 585, 702, 705, 740, 751, 766, 769, 800, 811, 815, 818, 819, 885], "q = (0, 0, 1/2)": [98, 98, 118, 118, 126, 126, 143, 143, 154, 154, 179, 179, 195, 195, 223, 223, 229, 229, 242, 242, 256, 256, 270, 270, 304, 304, 309, 309, 329, 329, 353, 353, 367, 367, 392, 392, 402, 402, 416, 416, 457, 457, 497, 497, 553, 553, 564, 564, 717, 717, 737, 737, 783, 783, 796, 796, 821, 821, 842, 842], "q = (1/2, 1/2, 1/2)": [107, 114, 122, 124, 131, 138, 143, 150, 158, 165, 170, 174, 185, 193, 208, 223, 229, 230, 237, 254, 257, 263, 270, 285, 290, 312, 317, 319, 326, 334, 340, 353, 355, 362, 378, 388, 393, 405, 428, 438, 454, 457, 468, 494, 545, 555, 566, 580, 714, 718, 736, 746, 773, 773, 795, 799, 821, 827, 835, 848], "q = (1, 0, 1/2)": [116, 116, 127, 127, 141, 141, 152, 152, 161, 161, 173, 173, 191, 191, 206, 206, 219, 219, 238, 238, 267, 267, 290, 290, 304, 304, 319, 319, 335, 335, 346, 346, 363, 363, 366, 366, 418, 418, 419, 419, 444, 444, 483, 483, 544, 544, 581, 581, 716, 716, 736, 736, 772, 772, 802, 802, 824, 824, 840, 840]}, "dispersion_cm-1": {"(ζ, 0, 0)": {"ζ = 0": [0, 0, 0, 99, 104, 135, 154, 156, 163, 173, 173, 182, 183, 188, 215, 225, 238, 246, 249, 268, 270, 271, 272, 298, 305, 311, 315, 322, 322, 337, 357, 361, 367, 372, 390, 391, 405, 412, 413, 425, 442, 442, 461, 466, 545, 550, 561, 567, 704, 704, 725, 727, 790, 793, 793, 811, 822, 828, 837, 857], "ζ = 1/2*": [58, 64, 96, 107, 116, 133, 141, 155, 159, 162, 165, 179, 182, 211, 212, 222, 226, 229, 240, 257, 267, 283, 292, 296, 304, 311, 316, 321, 329, 331, 351, 358, 373, 378, 385, 392, 393, 412, 425, 428, 434, 450, 452, 474, 539, 553, 555, 578, 703, 705, 732, 737, 778, 783, 800, 810, 818, 819, 829, 875], "ζ = 1": [89, 100, 106, 108, 119, 127, 148, 153, 154, 156, 167, 181, 200, 203, 210, 213, 217, 225, 236, 249, 272, 277, 283, 294, 296, 312, 320, 327, 332, 342, 349, 363, 366, 374, 380, 391, 395, 413, 430, 430, 434, 445, 459, 477, 531, 550, 559, 585, 702, 705, 740, 751, 766, 769, 800, 811, 815, 818, 819, 885]}, "(0, ζ, 0)": {"ζ = 0": [0, 0, 0, 99, 104, 135, 149, 154, 163, 173, 182, 183, 187, 192, 207, 225, 232, 246, 250, 257, 268, 271, 273, 279, 305, 311, 315, 322, 322, 337, 342, 361, 367, 390, 391, 394, 411, 413, 417, 425, 442, 461, 466, 489, 527, 550, 561, 578, 704, 704, 725, 746, 757, 790, 793, 801, 822, 827, 828, 866], "ζ = 1/2*": [57, 74, 96, 107, 111, 135, 135, 149, 157, 169, 173, 187, 188, 203, 210, 214, 217, 239, 241, 249, 267, 277, 288, 299, 300, 308, 315, 322, 324, 342, 348, 354, 359, 385, 386, 396, 403, 410, 424, 429, 439, 456, 469, 475, 527, 556, 558, 582, 703, 705, 731, 752, 754, 787, 795, 805, 817, 825, 825, 877], "ζ = 1": [89, 100, 106, 108, 119, 127, 148, 153, 154, 156, 167, 181, 200, 203, 210, 213, 217, 225, 236, 249, 272, 277, 283, 294, 296, 312, 320, 327, 332, 342, 349, 363, 366, 374, 380, 391, 395, 413, 430, 430, 434, 445, 459, 477, 531, 550, 559, 585, 702, 705, 740, 751, 766, 769, 800, 811, 815, 818, 819, 885]}, "(0, 0, ζ)": {"ζ = 0": [0, 0, 0, 99, 104, 135, 149, 154, 163, 173, 174, 182, 183, 188, 209, 225, 233, 246, 249, 257, 268, 271, 272, 288, 305, 311, 315, 322, 322, 337, 342, 361, 367, 372, 391, 405, 407, 413, 416, 425, 442, 461, 466, 474, 550, 557, 561, 567, 704, 725, 727, 735, 783, 790, 793, 793, 822, 828, 837, 850], "ζ = 1/4*": [57, 60, 108, 109, 121, 134, 146, 148, 150, 163, 175, 177, 183, 197, 203, 211, 230, 237, 252, 256, 262, 269, 273, 287, 289, 299, 319, 331, 332, 343, 352, 355, 360, 372, 378, 384, 397, 418, 418, 422, 453, 458, 482, 487, 550, 558, 560, 567, 709, 721, 732, 736, 782, 787, 793, 795, 821, 826, 837, 848], "ζ = 1/2": [98, 98, 118, 118, 126, 126, 143, 143, 154, 154, 179, 179, 195, 195, 223, 223, 229, 229, 242, 242, 256, 256, 270, 270, 304, 304, 309, 309, 329, 329, 353, 353, 367, 367, 392, 392, 402, 402, 416, 416, 457, 457, 497, 497, 553, 553, 564, 564, 717, 717, 737, 737, 783, 783, 796, 796, 821, 821, 842, 842]}}, "density_of_states": {"bin_width_cm-1": 50, "percent_of_modes": [0, 3, 9, 11, 9, 9, 10, 9, 7, 5, 2, 5, 0, 0, 6, 6, 7, 1]}, "mean_frequency_cm-1": 395, "mean_frequency_by_element_cm-1": {"Mg": 324, "Mn": 187, "Ge": 297, "O": 475}, "debye_temperature_of_the_mean_frequency_K": 759, "widest_gap_cm-1": 115, "branch_groups": [{"branches": 44, "range_cm-1": [0, 499], "kinetic_energy_percent": {"O": 51, "Ge": 22, "Mn": 14, "Mg": 13}}, {"branches": 4, "range_cm-1": [527, 587], "kinetic_energy_percent": {"O": 80, "Ge": 18}}, {"branches": 12, "range_cm-1": [702, 885], "kinetic_energy_percent": {"O": 88, "Ge": 12}}], "zero_point_energy_meV_per_atom": 73.5, "vibrational_free_energy_meV_per_atom": {"50 K": 73, "100 K": 72, "200 K": 65, "298 K": 50, "600 K": -29, "1000 K": -188}, "vibrational_entropy_J_per_K_mol_atoms": {"50 K": 0.8, "100 K": 3.7, "200 K": 10.9, "298 K": 17.4, "600 K": 32.0, "1000 K": 44.0}, "isochoric_heat_capacity_J_per_K_mol_atoms": {"50 K": 2.1, "100 K": 6.9, "200 K": 14.2, "298 K": 18.2, "600 K": 22.7, "1000 K": 24.1}, "isochoric_specific_heat_at_298_K_J_per_g_K": 0.569, "mean_on_site_force_constant_N_per_m": {"Mg": 165, "Mn": 139, "Ge": 575, "O": 261}, "rms_displacement_along_one_axis_at_298_K_Å": {"Mg": 0.074, "Mn": 0.081, "Ge": 0.064, "O": 0.08}, "rms_displacement_along_one_axis_at_0_K_Å": {"Mg": 0.05, "Mn": 0.044, "Ge": 0.035, "O": 0.055}, "rms_displacement_by_axis_at_298_K_Å": {"Mg": {"a": 0.078, "b": 0.075, "c": 0.071}, "Mn": {"a": 0.088, "b": 0.081, "c": 0.074}, "Ge": {"a": 0.062, "b": 0.068, "c": 0.065}, "O": {"a": 0.081, "b": 0.082, "c": 0.078}}}, "structure": {"cell": {"a": 9.798, "b": 9.049, "c": 5.253, "beta": 102.38}, "sites": [["Mg", "4e", 0, 0.0927, 0.25], ["Mn", "4e", 0, 0.7244, 0.25], ["Ge", "8f", 0.2037, 0.4061, 0.2868], ["O", "8f", 0.1146, 0.0865, 0.6299], ["O", "8f", 0.1216, 0.2536, 0.1312], ["O", "8f", 0.1415, 0.4382, 0.5805]], "relaxed_in": "r²SCAN+U (U = 1.7 eV on Mn)", "starting_structure": "a guess, made by putting other elements into another crystal's structure, and relaxing or resizing it with learned potentials"}, "ground_state": {"method": "r²SCAN+U", "program": "dft", "energy_above_hull_meV_per_atom": 0, "magnetic_order": "antiferromagnetic"}, "notes_on_the_results": {"notes": ["The zone's boundary is listed only where a wave doubles the cell. The softest mode there has 50% of its kinetic energy on Ge, 22% on O and 22% on Mn.", "The forces are those of its calculated antiferromagnetic order at 0 K."]}, "run_times": {"this_property": ["r²SCAN+U single point, 271 runs (spin-polarised): from 18 s (40 atoms, 48 k-points) to 1.9 min (80 atoms, 24 k-points) on 16 vCPUs, summing to 3.7 h.", "PBEsol+U single point, 2 runs (40 atoms, spin-polarised): 8 s (24 k-points) and 30 s (96 k-points) on 16 vCPUs (AMD EPYC).", "PBEsol+U relaxation (40 atoms, 24 k-points, spin-polarised, 5 steps): 22 s on 16 vCPUs (AMD EPYC).", "PBEsol+U single point with band energies, 2 runs (40 atoms, 96 k-points, spin-polarised): 34 s (bands at 15 k-points) and 68 s (bands at 107 k-points) on 16 vCPUs (AMD EPYC).", "PBEsol+U DFPT permittivity and Born charges with their ground state (40 atoms, 36 k-points, further k-points of its own for the field's response, spin-polarised): 2.6 min on 16 vCPUs (AMD EPYC).", "phonopy, phonon spectrum and thermal properties from given force constants (20 atoms): 9 s on 4 vCPUs (AMD EPYC).", "phonopy, phonon density of states from given force constants (20 atoms): 5 s on 4 vCPUs (AMD EPYC).", "phonopy, phonon dispersion from given force constants (20 atoms): 2 s on 4 vCPUs (AMD EPYC).", "Together these used 60 vCPU-hours."]}}